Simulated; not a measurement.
{"formula": "V3SiC", "space_group": "Cmcm", "property": "surface energy and work function", "of": {"face": "(1 3 0)", "termination": "Si, with V at 0.21 Å beneath it as cut"}, "method": {"name": "r²SCAN on a slab", "program": "dft", "known_error": "In our r²SCAN tests, work functions were 0.2 eV too low on average and up to 0.7 (37 faces of 16 crystals), and five elements' mean surface energies within 21% of measurement; compounds' are untested."}, "notes": ["The surface stress is rough: in our test on one face of a metal, it went from 0.8 to 1.9 N/m with the mesh and the thickness.", "The cut breaks 34.8 V–V (2.72 to 3.05 Å), 15.5 V–Si (2.46 to 2.92 Å) and 7.7 V–C (2.04 Å) bonds per nm², for the two new faces together.", "The slab is bare and stoichiometric. A learned potential (PET-OMat) chose its cut and starting positions, from which r²SCAN relaxed it. A reconstruction may have been missed, and no other thickness was tried."], "caution": "The crystal's structure or ground state is in some doubt; see the notes after the results.", "values": {"surface_energy_J_per_m2": 2.0, "work_function_eV": 4.61, "tensile_surface_stress_averaged_over_directions_N_per_m": 2.5, "outer_atoms_move_out_from_slab_middle_A": {"Si": 0.07}}, "structure": {"cell": {"a": 3.046, "b": 9.691, "c": 7.759}, "sites": [["V", "4c", 0, 0.0475, 0.25], ["V", "8f", 0, 0.3656, 0.0499], ["Si", "4c", 0, 0.7464, 0.25], ["C", "4a", 0, 0, 0]], "relaxed_in": "r²SCAN", "starting_structure": "a calculated one, made by putting other elements into a structure from the Materials Project or the Crystallography Open Database and relaxing it with the learned potential PET-OMat", "slab": {"atoms": 50, "thickness_A": 11.1, "surface_cell": {"a": 6.66, "b": 7.76, "gamma": 90.0}}}, "ground_state": {"method": "r²SCAN", "program": "dft", "energy_above_hull_meV_per_atom": 26, "magnetic_order": "none"}, "notes_on_the_results": {"notes": ["The remaining notes are on the crystal's structure and ground state.", "The crystal lies 26 meV per atom above another structure of this formula, one built by analogy with a form of Ce₃SiC, in space group Pnma."]}, "run_times": {"this_property": ["The learned potential PET-OMat, first guess at the structure, which DFT may not use (10 atoms): 11 s on 4 vCPUs (AMD EPYC).", "The learned potential PET-OMat, screening and relaxations of candidate slabs, 3 runs (at most 112 atoms): from 35 s (1 face) to 3.1 min (14 faces) on 16 vCPUs (Intel Xeon), summing to 4.3 min.", "r²SCAN relaxation in a fixed cell, 4 runs (cell with vacuum): from 33 s (20 atoms, 144 k-points, 5 steps) to 56 s (60 atoms, 30 k-points, 5 steps) on 16 vCPUs (AMD EPYC), summing to 2.9 min.", "r²SCAN single point, 8 runs: from 22 s (10 atoms, 1,890 k-points) to 52 s (60 atoms, 63 k-points, cell with vacuum) on 16 vCPUs (AMD EPYC), summing to 4.3 min.", "Together these used 3.1 vCPU-hours.", "These runs were for 4 cuts of its faces together."]}}